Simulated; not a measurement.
{"formula": "TaPd6Ag", "space_group": "P4/mmm", "property": "plasma frequency and Fermi velocity", "method": {"name": "r²SCAN", "program": "The DFT code and BoltzTraP2 26.3.1", "known_error": "In our tests on 28 metals, its plasma frequencies missed the measured ones by 13% in the median and were mostly too high, most of all in the magnets Fe and FeSn, at 1.7 and 2.6 times the measured."}, "notes": ["BoltzTraP2 interpolated the bands from 1014 irreducible k-points. The sums over the Fermi surface are at 300 K, without spin–orbit coupling. The plasma frequency is Drude's, unscreened. All electrons are taken to have one mean free path λ, which isn't calculated. Correlations that make electrons heavier are left out."], "values": {"plasma_frequency_eV": 4.57, "rms_fermi_velocity_1e5_m_per_s": 4.62, "resistivity_times_mean_free_path_1e-16_ohm_m2": 12.7, "lowest_plasma_frequency_eV": 3.53, "highest_plasma_frequency_eV": 5.01, "resistivity_times_mean_free_path_along_best_axis_1e-16_ohm_m2": 11.3, "resistivity_times_mean_free_path_along_worst_axis_1e-16_ohm_m2": 16.7}, "structure": {"cell": {"a": 3.948, "c": 7.88}, "sites": [["Ta", "1a", 0, 0, 0], ["Pd", "1c", 0.5, 0.5, 0], ["Pd", "1d", 0.5, 0.5, 0.5], ["Pd", "4i", 0, 0.5, 0.2389], ["Ag", "1b", 0, 0, 0.5]], "relaxed_in": "r²SCAN", "starting_structure": "a calculated one from the Alexandria database"}, "ground_state": {"method": "r²SCAN", "program": "dft", "energy_above_hull_meV_per_atom": 0, "magnetic_order": "none"}, "notes_on_the_results": {"notes": ["The plasma frequency is 5.01 eV in the ab plane and 3.53 along c, with a root mean square of 4.57. On their own k-mesh, these sums have 0.57 states per eV and atom at the Fermi level.", "The resistivity times λ is 11.3 × 10⁻¹⁶ Ω m² in the ab plane and 16.7 along c, with a harmonic mean of 12.7."]}, "run_times": {"this_property": ["r²SCAN single point with band energies, 2 runs (8 atoms, 384 k-points): 14 s (bands at 72 k-points) and 21 s (bands at 168 k-points) on 4 vCPUs (AMD EPYC).", "r²SCAN single point with band energies, 5 runs (8 atoms, 384 k-points): from 9 s (bands at 405 k-points) to 16 s (bands at 320 k-points) on 16 vCPUs (AMD EPYC), summing to 70 s.", "BoltzTraP2, band interpolation and Boltzmann transport, 4 runs (8 atoms, 7 bands): from 7 s (72 irreducible k-points) to 14 s (1,014 irreducible k-points) on 4 vCPUs (AMD EPYC), summing to 38 s.", "Together these used 24 vCPU-minutes."]}}